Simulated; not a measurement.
{"formula": "TlBe2WF8", "space_group": "R-3", "property": "relaxed structure and formation energy", "method": {"name": "r²SCAN+U (U = 3 eV on W)", "program": "dft", "known_error": "On oxides and halides with a U in our tests, it missed measured formation enthalpies by 0.03 eV per atom and volumes by 1% on average. Its competing phases and elements may have used any of our builds. Put on one zero, their energies agreed within 0.13 meV per atom in nine of ten, but about one magnetic run in fifty ended in another state."}, "notes": ["The values with spin–orbit coupling rest on a further run, with no atom moved and the spins started along c. All the others leave it out.", "The hull is built from a list of measured and predicted phases of these elements, in the same method. Most of those were relaxed by a learned potential and then loosely by DFT, which in a few left the potential's cell as it was.", "The energies of the metals with a U, and of O₂, F₂ and Cl₂, each have a shift that is fitted to measured formation enthalpies.", "In our tests on fluorides of Cr and Co, the method favoured the metal's higher valence by about 0.2 eV per metal atom, which bears on the energy above the hull.", "A label such as F1 counts that element's sites, in the structure's order.", "The formation energy is relative to hcp Tl, hcp Be, W's fitted energy and F₂'s fitted energy.", "Our list of phases has no other structure of this formula, so none was compared.", "The formation energy isn't corrected for spin–orbit coupling.", "The gap in r²SCAN+U may be too narrow, but a U on Mo or W can also open a gap in a crystal that is really a metal.", "The magnetic orders were compared without spin–orbit coupling, which is strong on W, and can change which is lowest.", "r²SCAN+U can choose the wrong magnetic order, or give one to a crystal that really has none."], "caution": "Some of these results are doubtful; see the notes after them.", "values": {"formation_energy_eV_per_atom": -2.923, "energy_above_hull_meV_per_atom": 30, "band_gap_eV": 3.71, "gap_is_direct": false, "least_direct_gap_eV": 3.74, "density_g_per_cm3": 5.49, "volume_Å3_per_atom": 14.06, "magnetic_order": "ferromagnetic", "kind_of_order_is_decided_in_this_method": false, "net_moment_μB_per_formula_unit": 3.0, "band_gap_with_spin_orbit_eV": 3.54, "dimensions_of_bonding": 3, "is_polar": false, "nearest_neighbours_Å": {"Be–F": 1.48, "W–F": 2.08, "Tl–F": 2.91}, "neighbours": {"Tl": "12 F (6 at 2.91 and 6 at 3.36 Å)", "Be": "4 F (1 at 1.48 and 3 at 1.57 Å) [BeF₄ tetrahedron]", "W": "6 F at 2.08 Å [WF₆ octahedron, angles 86 to 94°]", "F1": "1 Be at 1.48 Å and 3 Tl at 2.91 Å", "F2": "1 Be at 1.57 Å, 1 W at 2.08 Å and 1 Tl at 3.36 Å"}, "shortest_distances_of_other_pairs_Å": {"Be–W": 3.37, "Tl–Be": 3.61}, "lowest_mixture_of_other_formulas": [{"formula": "BeF2", "space_group": "P3_121", "share_of_atoms": 0.5, "formation_energy_eV_per_atom": -3.517, "structure_is_from": "the Materials Project"}, {"formula": "Tl2WF6", "space_group": "P2_1/c", "share_of_atoms": 0.25, "formation_energy_eV_per_atom": -2.427, "structure_is_from": "Alexandria"}, {"formula": "TlWF6", "space_group": "R-3", "share_of_atoms": 0.222, "formation_energy_eV_per_atom": -2.643, "structure_is_from": "our own calculations"}, {"formula": "W", "share_of_atoms": 0.028}], "energy_above_that_mixture_meV_per_atom": 30}, "structure": {"cell": {"a": 4.858, "c": 24.771}, "sites": [["Tl", "3a", 0, 0, 0], ["Be", "6c", 0, 0, 0.2418], ["W", "3b", 0, 0, 0.5], ["F", "6c", 0, 0, 0.3017], ["F", "18f", 0.0181, 0.309, 0.218]], "relaxed_in": "r²SCAN+U (U = 3 eV on W)", "before_relaxation": {"source": "a calculated one from the Alexandria database", "space_group": "R-3", "cell": {"a": 5.022, "c": 24.739}, "sites": [["Tl", "3a", 0, 0, 0], ["Be", "6c", 0, 0, 0.2421], ["W", "3b", 0, 0, 0.5], ["F", "6c", 0, 0, 0.3026], ["F", "18f", 0.0258, 0.3057, 0.2181]]}}, "notes_on_the_results": {"notes": ["DFT reaches this structure both by itself and after a learned potential has taken the relaxation's first steps. No distortion of lower symmetry was looked for, except any that an order of spins or orbitals brings, so the crystal may be unstable against one.", "Another state ties with parallel spins, which are shown by convention.", "The lowest orders that were compared lie within 1 meV per magnetic atom of each other, so in this method the crystal would order only below about 10 K, if at all, unless other pairs of spins couple more strongly.", "Through its 12 F, Tl shares edges with 6 Tl and 6 Be, and corners with 6 W. Through its 4 F, Be shares edges with 3 Tl, and corners with 3 W. Through its 6 F, W shares corners with 6 Tl and 6 Be.", "The lowest calculated mixture of competing phases rests on the fitted energy of W, with which that metal's compounds are usually off by 0.1 eV for each of its atoms, and seldom by over 0.3. Alloys and other metal-rich compounds of W are left out in r²SCAN+U, and one of them might lower the mixture.", "The magnetic order is undecided, since the lowest states are too close to rank with confidence.", "The gap depends on the order: in r²SCAN+U and on the same k-points, another state, with opposed spins and no net moment, has a gap that is 0.19 eV wider.", "Occupations of the d shells' natural orbitals, out of 1 for each spin, with U = 3 eV on W: W, majority 0.99 × 2, 0.98, 0.20 × 2 and minority 0.18 × 2, 0.08, 0.07 × 2.", "The band gap is indirect, from Γ to the zone-boundary point k = (0, 0, 1.5). Both edges of the gap belong to the majority spin. The least direct gap within one spin lies at the zone-boundary point k = (0, 0, 1.5). Here k is in the reciprocal axes of the conventional cell."]}, "run_times": {"relaxation_and_ground_state": ["The learned potential PET-MAD, first guess at the structure, which DFT may not use (12 atoms): 12 s on 4 vCPUs (Intel Xeon).", "r²SCAN+U single point, 5 runs (12 atoms, spin-polarised): from 10 s (50 k-points) to 15 s (128 k-points, light settings) on 4 vCPUs (Intel Xeon), summing to 61 s.", "r²SCAN+U single point, 3 runs (24 atoms, spin-polarised, light settings): from 7 s (49 k-points) to 24 s (64 k-points) on 16 vCPUs (Intel Xeon), summing to 47 s.", "r²SCAN+U relaxation, 3 runs (spin-polarised): from 12 s (12 atoms, 50 k-points, 8 steps) to 29 s (24 atoms, 128 k-points, 2 steps) on 16 vCPUs (Intel Xeon), summing to 53 s.", "r²SCAN+U relaxation (12 atoms, 32 k-points, spin-polarised, 8 steps): 24 s on 4 vCPUs (Intel Xeon).", "r²SCAN+U single point (12 atoms, 64 k-points, light settings): 13 s on 4 vCPUs (Intel Xeon).", "r²SCAN+U single point with band energies, 2 runs (12 atoms, 256 k-points, spin-polarised): 13 s (bands at 7 k-points) and 18 s (bands at 79 k-points) on 16 vCPUs (Intel Xeon).", "r²SCAN+U single point with band energies (12 atoms, 32 k-points, bands at 11 k-points, spin-polarised): 9 s on 4 vCPUs (Intel Xeon).", "r²SCAN+U+SOC single point with band energies, 2 runs (12 atoms, 32 k-points): 9 s (bands at 11 k-points) and 13 s (with a search for the band edges over many further k-points) on 16 vCPUs (Intel Xeon).", "Together these used 49 vCPU-minutes."]}}